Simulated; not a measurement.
{"formula": "GaV3O9", "space_group": "C2/c", "property": "electric field gradients and quadrupole couplings", "method": {"name": "r²SCAN", "program": "dft", "known_error": "In our tests on 74 crystals, 83 quadrupole couplings of various elements lay typically 10% from the measured ones, and within 25% four times in five, though small ones can be far off."}, "notes": ["The gradients are for atoms at rest. Vzz is the tensor's principal value of largest size. A coupling is the size of eQVzz/h, for the isotope's tabulated quadrupole moment Q (Stone, IAEA, INDC(NDS)-0833, 2021). A site's number counts its element's sites in the structure's order.", "The remaining notes are on the crystal's structure and ground state.", "In our tests on thirteen oxides of pentavalent V, the gap in r²SCAN was from 13% narrower than the measured one to 30% wider, and more often wider."], "caution": "Some of these results are doubtful; see the notes after them.", "values": {"sites": {"Ga": {"Vzz_1e21_V_per_m2": 1.74, "asymmetry": 0.96, "Vzz_axis": "towards a neighbouring O", "isotope": "69Ga", "quadrupole_coupling_size_MHz": 7.18, "highest_NQR_line_MHz": 4.1}, "V1": {"Vzz_1e21_V_per_m2": 4.6, "asymmetry": 0.65, "isotope": "51V", "quadrupole_coupling_size_MHz": 5.79, "highest_NQR_line_MHz": 1.19}, "V2": {"Vzz_1e21_V_per_m2": 3.32, "asymmetry": 0.91, "isotope": "51V", "quadrupole_coupling_size_MHz": 4.18, "highest_NQR_line_MHz": 0.815}, "O1": {"Vzz_1e21_V_per_m2": 4.82, "asymmetry": 0.69, "isotope": "17O", "quadrupole_coupling_size_MHz": 2.98, "highest_NQR_line_MHz": 0.831}, "O2": {"Vzz_1e21_V_per_m2": 4.49, "asymmetry": 0.29, "isotope": "17O", "quadrupole_coupling_size_MHz": 2.78, "highest_NQR_line_MHz": 0.82}, "O3": {"Vzz_1e21_V_per_m2": 4.69, "asymmetry": 0.82, "isotope": "17O", "quadrupole_coupling_size_MHz": 2.91, "highest_NQR_line_MHz": 0.792}, "O4": {"Vzz_1e21_V_per_m2": 4.17, "asymmetry": 0.86, "isotope": "17O", "quadrupole_coupling_size_MHz": 2.58, "highest_NQR_line_MHz": 0.699}, "O5": {"Vzz_1e21_V_per_m2": 4.19, "asymmetry": 0.82, "isotope": "17O", "quadrupole_coupling_size_MHz": 2.6, "highest_NQR_line_MHz": 0.707}}}, "structure": {"cell": {"a": 13.937, "b": 6.938, "c": 9.948, "beta": 125.86}, "sites": [["Ga", "4c", 0.25, 0.25, 0], ["V", "4e", 0, 0.4815, 0.25], ["V", "8f", 0.1228, 0.1033, 0.1814], ["O", "4a", 0, 0, 0], ["O", "8f", 0.0732, 0.3318, 0.1949], ["O", "8f", 0.1007, 0.3823, 0.9082], ["O", "8f", 0.1645, 0.0321, 0.8443], ["O", "8f", 0.2334, 0.1286, 0.1637]], "relaxed_in": "r²SCAN", "starting_structure": "a calculated one from the Alexandria database"}, "ground_state": {"method": "r²SCAN", "program": "dft", "energy_above_hull_meV_per_atom": 4, "magnetic_order": "none"}, "notes_on_the_results": {"notes": ["By Löwdin's projections, Ga's p orbital along the axis of Vzz holds 0.42 electrons, and the two across it 0.42 each on average. These counts move charge from anions to cations, so they compare only between sites with like neighbours, and to about 0.03 electron. In our tests an imbalance of under 0.2 electron followed the gradient poorly.", "Where the asymmetry is near 1, Vzz's sign and axis say little."]}, "run_times": {"this_property": ["r²SCAN single point with electric field gradients (26 atoms, 108 k-points): 11 s on 16 vCPUs (AMD EPYC).", "r²SCAN single point (26 atoms, 108 k-points): 15 s on 16 vCPUs (AMD EPYC).", "Together these used 6.9 vCPU-minutes."]}}